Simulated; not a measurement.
{"formula": "In7AlAs8", "space_group": "F-43m", "property": "second-order optical susceptibility", "method": {"name": "r²SCAN perturbation theory to third order, for the electrons at low frequency with the ions held, on the structure from r²SCAN+rVV10", "program": "The DFT code, with our own scripts for the figures over directions", "known_error": "The error of these figures isn't known, since our tests against measurement counted no such run."}, "notes": ["The response has local fields but no excitons, and keeps r²SCAN's own gap, which is about 0.4 eV on its k-mesh, though a mesh can miss the band edges.", "A direction in square brackets is a lattice vector's."], "caution": "Some of these results are doubtful; see the notes after them.", "structure": {"cell": {"a": 12.055}, "sites": [["In", "4a", 0, 0, 0], ["In", "24g", 0.0007, 0.25, 0.25], ["Al", "4b", 0.5, 0.5, 0.5], ["As", "16e", 0.3804, 0.3804, 0.3804], ["As", "16e", 0.875, 0.875, 0.875]], "relaxed_in": "r²SCAN+rVV10", "starting_structure": "an ordered model of a disordered alloy, made by putting other elements into a structure from the Materials Project or the Crystallography Open Database and relaxing it with the learned potential PET-OMat"}, "values": {"powder_d_pm_per_V": null, "largest_d_with_pump_and_harmonic_polarised_alike_pm_per_V": null}, "ground_state": {"method": "r²SCAN+rVV10", "program": "dft", "energy_above_hull_meV_per_atom": 8, "magnetic_order": "none"}, "notes_on_the_results": {"notes": ["This run failed a check, so its figures are only in these notes, as calculated, and aren't given as values. In r²SCAN+rVV10 the least direct gap is only 0.41 eV, under our limit of 0.7 eV, below which a response of third order depends strongly on the gap, and may not be converged.", "d = χ⁽²⁾/2 in pm/V, with x, y and z along a, b and c: d₁₄ = −161, and symmetry gives the rest.", "Kurtz and Perry's root mean square over orientations, as for a powder, is 136 pm/V. With the pump and its harmonic polarised alike, d reaches 186 pm/V, along [111].", "The electrons' refractive index at low frequency is 3.460. Miller's ratio, the powder's d over the cube of the mean susceptibility of 11.0, is 0.103 pm/V. The run bounds its own numerical error at 1.38 pm/V in an entry of d.", "The remaining notes are on the crystal's structure and ground state.", "In r²SCAN+rVV10, a gap as narrow as this crystal's is often half the real one, or less."]}, "run_times": {"this_property": ["r²SCAN DFPT Raman tensors and χ⁽²⁾ with their ground state (16 atoms, 3×3×3 k-mesh, 5×5×5 k-mesh for the density and further k-points of its own for the field's response): 5.7 min on 16 vCPUs (AMD EPYC)."]}}